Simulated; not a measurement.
{"formula": "Mg2Pd9Cu", "space_group": "P4/mmm", "property": "relaxed structure and formation energy", "method": {"name": "r²SCAN", "program": "dft", "known_error": "On alloys and other crystals with few anions or none in our tests, it missed measured formation enthalpies by 0.05 eV per atom and volumes by 1.5% on average. Its competing phases and elements may have used any of our builds. Put on one zero, their energies agreed within 0.13 meV per atom in nine of ten, but about one magnetic run in fifty ended in another state."}, "notes": ["A learned potential took the relaxation's first steps, and DFT finished it. No distortion of lower symmetry was looked for, except any that an order of spins or orbitals brings, so the crystal may be unstable against one.", "The hull is built from a list of measured and predicted phases of these elements, in the same method. Most of those were relaxed by a learned potential and then loosely by DFT, which in a few left the potential's cell as it was.", "In our tests the cohesive energies of 22 transition metals missed by 0.4 eV per atom on average, and a compound carries its elements' errors in proportion.", "The states at the Fermi level are averaged over about 0.1 eV.", "A label such as Pd1 counts that element's sites, in the structure's order.", "The formation energy is relative to hcp Mg, fcc Pd (ferromagnetic in r²SCAN, unlike the real metal; the moments lower that metal by about 10 meV per Pd atom) and fcc Cu.", "Our list of phases has no other structure of this formula, so none was compared."], "structure": {"cell": {"a": 3.904, "c": 11.672}, "sites": [["Mg", "2g", 0, 0, 0.3305], ["Pd", "1c", 0.5, 0.5, 0], ["Pd", "2e", 0, 0.5, 0.5], ["Pd", "2h", 0.5, 0.5, 0.3304], ["Pd", "4i", 0, 0.5, 0.1607], ["Cu", "1a", 0, 0, 0]], "relaxed_in": "r²SCAN", "before_relaxation": {"source": "a calculated one from the Alexandria database", "space_group": "P4/mmm", "cell": {"a": 3.946, "c": 11.849}, "sites": [["Mg", "2g", 0, 0, 0.3316], ["Pd", "1c", 0.5, 0.5, 0], ["Pd", "2e", 0, 0.5, 0.5], ["Pd", "2h", 0.5, 0.5, 0.3307], ["Pd", "4i", 0, 0.5, 0.1613], ["Cu", "1a", 0, 0, 0]]}}, "values": {"formation_energy_eV_per_atom": -0.33, "energy_above_hull_meV_per_atom": 16, "cohesive_energy_eV_per_atom": 4.01, "band_gap_eV": 0.0, "states_at_fermi_level_per_eV_per_atom": 0.91, "unenhanced_sommerfeld_coefficient_mJ_per_K2_per_mol_of_atoms": 2.15, "density_g_per_cm3": 9.99, "volume_Å3_per_atom": 14.82, "magnetic_order": "none", "dimensions_of_bonding": 3, "is_polar": false, "nearest_neighbours_Å": {"Pd–Cu": 2.71, "Pd–Pd": 2.71, "Mg–Pd": 2.76}, "neighbours": {"Mg": "12 Pd (4 at 2.76 and 8 at 2.78 Å) [cuboctahedron]", "Pd1": "8 Pd at 2.71 Å and 4 Cu at 2.76 Å [cuboctahedron]", "Pd2": "8 Pd (4 at 2.76 and 4 at 2.78 Å) and 4 Mg at 2.78 Å [cuboctahedron]", "Pd3": "4 Mg at 2.76 Å and 8 Pd at 2.78 Å [cuboctahedron]", "Pd4": "8 Pd (2 at 2.71, 4 at 2.76 and 2 at 2.78 Å), 2 Cu at 2.71 Å and 2 Mg at 2.78 Å [cuboctahedron]", "Cu": "12 Pd (8 at 2.71 and 4 at 2.76 Å) [cuboctahedron]"}, "shortest_distances_of_other_pairs_Å": {"Mg–Cu": 3.86, "Mg–Mg": 3.9, "Cu–Cu": 3.9}, "lowest_mixture_of_other_formulas": [{"formula": "MgPd5", "space_group": "Cmmm", "share_of_atoms": 0.6, "formation_energy_eV_per_atom": -0.334, "structure_is_from": "Alexandria"}, {"formula": "MgPd3", "space_group": "I4/mmm", "share_of_atoms": 0.2, "formation_energy_eV_per_atom": -0.471, "structure_is_from": "the Materials Project"}, {"formula": "MgPd6Cu5", "space_group": "Cmmm", "share_of_atoms": 0.2, "formation_energy_eV_per_atom": -0.258, "structure_is_from": "OQMD"}], "energy_above_that_mixture_meV_per_atom": 16}, "notes_on_the_results": {"notes": ["No lower state came from starting with parallel or opposed spins. The first, coarse run had moments, which died in the relaxation."]}, "run_times": {"relaxation_and_ground_state": ["The learned potential PET-MAD, first guess at the structure, which DFT may not use (12 atoms): 16 s on 4 vCPUs (AMD EPYC).", "r²SCAN single point, 12 runs (12 atoms): from 16 s (243 k-points, light settings) to 33 s (243 k-points, spin-polarised, light settings) on 4 vCPUs, summing to 5.2 min.", "r²SCAN single point, 2 runs (12 atoms, 243 k-points, spin-polarised, light settings): 21 to 22 s each on 16 vCPUs (Intel Xeon).", "r²SCAN relaxation, 3 runs (12 atoms): from 12 s (486 k-points, 5 steps) to 23 s (200 k-points, spin-polarised, 4 steps) on 16 vCPUs, summing to 51 s.", "r²SCAN single point with band energies (12 atoms, 256 k-points, bands at 126 k-points): 23 s on 16 vCPUs (Intel Xeon).", "Together these used 53 vCPU-minutes."]}}